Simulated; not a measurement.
{"conductor": "NiSi2 (fluorite)", "boundary": "Σ15 (5-12)[11-2] symmetric tilt boundary", "disorientation_deg": 48.2, "series": ["The resistance of grain boundaries in NiSi2 (fluorite): symmetric tilt about [11-2]", "The resistance of the Σ15 (5-12)[11-2] symmetric tilt boundary in cubic conductors"], "method": "Landauer transmission at zero bias between two semi-infinite perfect crystals, from plane-wave PAW DFT in our DFT code, in r²SCAN, PBEsol and LAK (the meta-GGA of Lebeda, Aschebrock and Kümmel), all on one structure. The junction's potential comes from a slab of 300 atoms, with about 15 Å or more of each crystal, k-points that span 57 Å or more, Fermi–Dirac occupations at 300 K and no search for lower electronic states. Each crystal's potential comes from a bulk run of its own. The plane waves fade out smoothly around 480 eV in r²SCAN, 360 eV in PBEsol and 570 eV in LAK. The conductance per area, G, is averaged over the electrons' energies at 300 K, with the atoms at rest, and is summed over 797 inequivalent k-points in r²SCAN, which the program refined. With G₁ and G₂ the perfect crystals' ballistic conductances, the specific resistance is 1/G − (1/G₁ + 1/G₂)/2, a formula that takes the arriving electrons' directions to be randomised. 1 fΩ m² is 10⁻¹⁵ Ω m². In r²SCAN, PBEsol and LAK we left out the program's second self-consistent run, at 300 K and on refined k-points.", "structure_found_by": "The clean boundary is flat, ordered and at 0 K. 6,247 trials on interatomic potentials, ranked by the learned potential PET-MAD, proposed its forms, at the crystal's own composition. r²SCAN relaxed the best in a periodic bicrystal, whose boundaries are about 13 Å apart, and this is the lowest that ended soundly, or the simplest that ties with it. It was then set between two perfect crystals at r²SCAN's lattice, which were held at the offset of that bicrystal's grains, and r²SCAN relaxed the 19 Å between them again, in a slab with about 7 Å or more of each.", "tests": "On 15 ordered grain boundaries in 11 conductors, 25 Å of each crystal in the slab changed the resistance by at most 0.5%. Relaxing a region about 10 Å thicker around each of those boundaries changed its resistance by at most 2%. As a second code, SIESTA with TBtrans repeated 200 of our smaller ordered boundaries in PBEsol, on the same structures and by the same formula. Of those, 95 had a guest, and 183 were drawn at random. It gave no result on 2 more. Our DFT code's whole resistance differed from SIESTA's by a median 1.3%, and by at most 20%.", "lab_check": "We found no usable measurement of the resistance of a boundary or fault in such a compound. On elemental metals' clean boundaries this method missed its lab check, as in earlier studies, since real polycrystals resisted up to several times as much.", "results": {"r²SCAN": {"specific_resistance_fOhm_m2": 3.58, "conductance_per_fOhm_m2": 0.1838, "perfect_crystal's_ballistic_conductance_per_fOhm_m2": 0.536, "percent_of_channels_reflected": 65.7, "program's_estimate_of_the_k_sum's_error_in_the_conductance_percent": 0.8}, "PBEsol": {"specific_resistance_fOhm_m2": 2.97, "conductance_per_fOhm_m2": 0.2126, "perfect_crystal's_ballistic_conductance_per_fOhm_m2": 0.575, "percent_of_channels_reflected": 63.0, "program's_estimate_of_the_k_sum's_error_in_the_conductance_percent": 0.8}, "LAK": {"specific_resistance_fOhm_m2": 3.96, "conductance_per_fOhm_m2": 0.1697, "perfect_crystal's_ballistic_conductance_per_fOhm_m2": 0.517, "percent_of_channels_reflected": 67.1, "program's_estimate_of_the_k_sum's_error_in_the_conductance_percent": 0.8}}, "range_across_methods_as_percent_of_their_mean": 28.3, "resistivity_that_one_such_boundary_across_a_line_every_10_nm_would_add_uOhm_cm": {"r²SCAN": 35.8, "PBEsol": 29.7, "LAK": 39.6}, "copper_calculated_likewise": {"boundary": "Σ5 (210)[001] symmetric tilt boundary", "specific_resistance_fOhm_m2": {"r²SCAN": 0.142, "PBEsol": 0.14, "LAK": 0.146}, "this_boundary's_over_that": {"r²SCAN": 25, "PBEsol": 21, "LAK": 27}}, "the_boundary": {"about": "In r²SCAN, for the clean boundary in the periodic bicrystal. A bond joins unlike atoms within 2.92 Å. An atom is disturbed if its neighbours lie, as a root mean square, over a tenth of the shortest bond from their places in either grain.", "lattice_constants_A": [5.386, 5.386, 5.386], "energy_J_m2": 1.044, "excess_volume_A3_per_A2": 0.33, "repeat's_area_A2": 79.4, "the_boundary's_plane_is": "no mirror or glide plane", "disturbed_atoms_per_nm2": 57.9, "net_bonds_missing_per_nm2": 11.3, "shortest_distances_A": {"bicrystal": {"Ni–Ni": 2.44, "Ni–Si": 2.2, "Si–Si": 2.37}, "bulk": {"Ni–Ni": 3.81, "Ni–Si": 2.33, "Si–Si": 2.69}}}, "its_electrons": {"method": "r²SCAN", "percent_reflected_at_0.15_eV_below_the_Fermi_level_at_it_and_0.15_eV_above": [63, 66, 66], "least_and_most_Bader_charge_e": {"between_the_crystals": {"Si": [0.25, 0.6], "Ni": [-1.05, -0.59]}, "in_the_lower_crystal": {"Si": 0.49, "Ni": -1.0}}}, "structure": {"repeat_in_the_plane_A": [[6.5966, 0.0, 0.0], [0.0, 12.0437, 0.0]], "lower_crystal": {"fills_the_heights_below_A": 3.817, "vectors_A": [[-6.5966, 0.0, 0.0], [0.0, -12.0437, 0.0], [-1.0994, 3.6131, 0.4917]], "atoms_A": [["Ni", 6.464, 7.209, 6.522], ["Si", 6.464, 9.016, 7.997], ["Si", 6.464, 12.629, 10.947]]}, "atoms_between_A": [["Si", 2.055, 10.224, 4.05], ["Si", 2.055, 4.195, 4.054], ["Ni", 5.354, 1.195, 4.067], ["Si", 0.954, 1.789, 4.539], ["Si", 0.939, 7.808, 4.557], ["Ni", 4.254, 4.801, 4.538], ["Si", 6.443, 5.404, 5.039], ["Si", 6.446, 11.425, 5.026], ["Ni", 3.13, 8.423, 5.054], ["Si", 5.337, 9.009, 5.515], ["Si", 5.34, 3.001, 5.53], ["Ni", 2.036, 12.027, 5.525], ["Si", 4.231, 0.593, 6.012], ["Si", 4.223, 6.604, 6.011], ["Ni", 0.942, 3.589, 6.01], ["Si", 3.134, 4.202, 6.492], ["Si", 3.111, 10.227, 6.535], ["Ni", 6.409, 7.204, 6.52], ["Ni", 5.325, 10.825, 6.933], ["Si", 2.002, 7.826, 7.018], ["Si", 2.03, 1.782, 7.012], ["Ni", 4.22, 2.407, 7.467], ["Si", 0.921, 11.433, 7.498], ["Si", 0.903, 5.387, 7.491], ["Ni", 3.108, 6.003, 7.941], ["Si", 6.391, 9.038, 7.978], ["Si", 6.419, 2.964, 7.974], ["Si", 5.352, 0.595, 8.419], ["Ni", 1.966, 9.64, 8.501], ["Si", 5.288, 6.612, 8.484], ["Si", 4.192, 10.214, 8.89], ["Si", 4.167, 4.182, 8.988], ["Ni", 0.941, 1.178, 8.963], ["Ni", 6.356, 4.753, 9.413], ["Si", 3.101, 7.826, 9.435], ["Si", 3.117, 1.787, 9.439], ["Si", 1.963, 5.339, 9.87], ["Ni", 5.287, 8.464, 9.914], ["Si", 2.004, 11.38, 10.149], ["Ni", 4.26, 12.013, 10.244], ["Si", 0.889, 9.011, 10.506], ["Si", 0.813, 2.952, 10.5], ["Si", 6.387, 6.612, 10.837], ["Ni", 3.039, 3.592, 10.921], ["Si", 6.446, 0.458, 11.016], ["Ni", 1.987, 7.1, 11.255], ["Si", 5.245, 10.283, 11.459], ["Si", 5.293, 4.167, 11.473], ["Si", 4.078, 1.662, 11.821], ["Si", 4.113, 7.846, 11.871], ["Ni", 3.195, 11.272, 12.312], ["Si", 3.094, 5.407, 12.401], ["Ni", 6.234, 2.264, 12.391], ["Si", 1.059, 10.243, 12.656], ["Ni", 5.287, 6.134, 12.732], ["Si", 1.808, 3.14, 12.876], ["Si", 0.947, 6.488, 13.201], ["Si", 2.288, 0.9, 13.491], ["Si", 3.243, 9.285, 13.573], ["Ni", 0.114, 0.071, 13.72], ["Si", 4.472, 11.508, 14.233], ["Ni", 1.132, 8.508, 14.307], ["Si", 4.504, 5.115, 14.52], ["Ni", 2.101, 4.772, 14.555], ["Si", 5.549, 7.649, 14.582], ["Si", 5.496, 1.908, 14.61], ["Si", 0.047, 10.303, 15.145], ["Si", -0.026, 4.138, 15.238], ["Ni", 3.424, 1.179, 15.436], ["Ni", 4.455, 9.555, 15.598], ["Si", 1.123, 6.646, 15.723], ["Si", 1.167, 0.61, 15.721], ["Si", 2.255, 9.024, 16.181], ["Si", 2.298, 3.026, 16.171], ["Ni", 5.534, 6.043, 16.372], ["Si", 3.268, 5.409, 16.634], ["Si", 3.381, 11.372, 16.686], ["Ni", 0.092, 2.389, 16.743], ["Ni", 1.164, 10.831, 17.2], ["Si", 4.448, 7.86, 17.184], ["Si", 4.506, 1.838, 17.254], ["Si", 5.558, 10.206, 17.596], ["Ni", 2.249, 7.217, 17.692], ["Si", 5.609, 4.199, 17.732], ["Si", 0.085, 0.593, 18.171], ["Ni", 3.381, 3.667, 18.193], ["Si", 0.063, 6.645, 18.229], ["Si", 1.162, 9.036, 18.648], ["Si", 1.203, 3.022, 18.655], ["Ni", 4.489, 11.998, 18.666], ["Si", 2.282, 11.445, 19.138], ["Si", 2.293, 5.438, 19.183], ["Ni", 5.56, 8.469, 19.174], ["Si", 3.379, 7.838, 19.628], ["Si", 3.397, 1.808, 19.615], ["Ni", 0.114, 4.819, 19.685], ["Si", 4.5, 4.247, 20.135], ["Si", 4.487, 10.249, 20.163], ["Ni", 1.205, 1.213, 20.136], ["Si", 5.604, 0.597, 20.612], ["Si", 5.601, 6.641, 20.624], ["Ni", 2.282, 9.638, 20.614], ["Si", 0.09, 9.058, 21.111], ["Si", 0.121, 3.012, 21.125], ["Ni", 3.412, 6.05, 21.134], ["Si", 1.221, 5.435, 21.618], ["Si", 1.211, 11.456, 21.607], ["Ni", 4.508, 2.416, 21.578], ["Si", 2.314, 1.818, 22.095], ["Si", 2.315, 7.846, 22.106], ["Ni", 5.614, 10.861, 22.114], ["Si", 3.414, 10.248, 22.58], ["Si", 3.425, 4.226, 22.589], ["Ni", 0.12, 7.245, 22.573]], "upper_crystal": {"fills_the_heights_above_A": 22.829, "vectors_A": [[6.5966, 0.0, 0.0], [0.0, 12.0437, 0.0], [1.0994, -3.6131, 0.4917]], "atoms_A": [["Ni", 0.133, 4.834, 19.633], ["Si", 0.133, 3.028, 21.108], ["Si", 0.133, -0.585, 24.058]]}}, "run_times": ["r²SCAN relaxation between two leads, in our DFT code (198 atoms): 186 s on 32 vCPUs (AMD EPYC).", "r²SCAN transmission in our DFT code (300 atoms): 593 s on one H100.", "PBEsol transmission in our DFT code (300 atoms): 395 s on one H100.", "LAK transmission in our DFT code (300 atoms): 1,028 s on one H100."]}